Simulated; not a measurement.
{"material": "A monolayer of In₂Se₃, of α-In₂Se₃'s type, at +1% biaxial strain", "series": ["A monolayer of In₂Se₃: the biaxial strain changes"], "method": "Plane-wave PAW DFT in VASP, with static nuclei and a dipole correction, for a free-standing layer. It's relaxed in r²SCAN+rVV10 at 500 eV and 9×9 k-points, and everything is relaxed again in each of r²SCAN, PBEsol and LDA. In LDA, in which some of its forms have small gaps, the energies of its path and forms are instead from single points on those structures, with 18×18 k-points. The strain is from each method's own relaxed lattice (positive is tensile), and is held. No larger cell was tried, so an antipolar or other form could lie lower. HSE06 gives single points on the r²SCAN+rVV10 structures, at 350 eV and 6×6 k-points. Levels are generalised Kohn–Sham ones, on the mesh and the lines of symmetry, or for HSE06 on its mesh and at the main method's edges and valleys. Spin–orbit coupling is left out unless it's named, and starts with spin were tried in r²SCAN+rVV10. The layer's type of structure is assumed, and it may never have been made in that form. The polar form is tested by shaking it and relaxing it again without symmetry, in one cell. A reversal is the same in every cell, on the polar form's lattice. Its path is a climbing-image elastic band without symmetry, by way of the lowest of several forms that lie midway between the polarities. Any other of those that lies under that band's top gets a band too, and the lowest top, to within 1%, is the barrier. It's tested for a lower way beside it, by its curvatures or, if it's a midway form, by a shake. HSE06's barrier is only the highest of its energies at the summits and wells of r²SCAN+rVV10's path, and not its own saddle's. Real layers switch by nuclei and moving walls, so the barrier gives no coercive field or Curie temperature. The FFT grids are set by hand, so that compared runs share them, and VASP warns wherever one is under its accurate size.", "definitions": "The cell is hexagonal, with 5 atoms. In the polar form the planes are stacked as AbBcA from the bottom, so that the lower metal is fourfold and the upper one sixfold, and reversal swaps those. The polar shift is the middle anion's height over the metals' mean. A metal counts as sixfold if its second distance to that anion is under 1.38 times its first, unless both metals' are over 1.3 times and they have slid over 0.3 of the lattice constant from the stacking AbCaB. The potential's step is the electrostatic potential in the vacuum above less that below, and so is positive where the dipole points up. An electron's vacuum level is that much higher below than above. The polarisation is the dipole per area, which is ε₀ times the step. The barrier is the top of the path over the polar form, with that form's lattice held.", "known_errors": ["Against measurements, r²SCAN+rVV10's mean absolute error, as a share of their mean, is 0.4% for lattice constants (16 values; 8% in changes between like cases, with 15 of 16 the right way; mark met); 21% for polar displacements in the types of NbOI₂ and CuInP₂S₆ (8 values, mostly too low; 33% in changes between like cases, with 5 of 5 the right way; mark missed); 5% for the metals' pairing in NbOI₂'s type (3 values, mostly too high; 16% in changes between like cases, with 3 of 3 the right way; mark met); and it's right on whether one cell is polar, antipolar or centred for 17 of 17 compounds (mark met). The marks are our own, and were set beforehand. Nearly all those measurements are of bulk crystals, and some at room temperature. They don't include the lattices of SnS, SnSe, GeS or GeSe, on which the methods differ far more.", "Polarisations and barriers weren't checked against measurements. In an early sample of these monolayers, r²SCAN+rVV10's barriers differ from the RPA's by 4.6% (4 cases, mostly above, and 8% at worst). A barrier depends steeply on the lattice. Repeats with other shakes and four times the search found no lower form, and moved the relaxed barriers by up to 0.2 meV a cell in SnS, GeSe and In₂Se₃, and 2.5 meV (0.9%) in CuInP₂S₆.", "In an early sample, Quantum ESPRESSO differs from VASP by 0.1% (2 cases, mostly below, and 0.8% at worst) in the polarisation, and 3.0% (2 cases, and 47% at worst) in the barrier. Each such percentage is the sum of the differences' sizes over the sum of the values'. A later case can differ by more than the sample's worst.", "Band edges and gaps weren't checked against measurements. These methods' gaps, HSE06's included, are usually under a free layer's quasiparticle gap."], "verdict": {"r²SCAN+rVV10": "The polar form is a local minimum.", "r²SCAN": "The polar form is a local minimum.", "PBEsol": "The polar form is a local minimum.", "LDA": "The polar form is a local minimum.", "methods_agree_on_whether_it_has_a_stable_polar_form": "yes"}, "form_relaxed_from_a_polar_start": {"r²SCAN+rVV10": {"lattice_A": [4.071], "thickness_A": 6.7, "polar_shift_A": 0.418}, "r²SCAN": {"lattice_A": [4.093], "thickness_A": 6.69, "polar_shift_A": 0.42}, "PBEsol": {"lattice_A": [4.064], "thickness_A": 6.69, "polar_shift_A": 0.436}, "LDA": {"lattice_A": [4.024], "thickness_A": 6.65, "polar_shift_A": 0.434}, "r²SCAN+rVV10_bonds_A": ["In: 1 Se at 2.51, 3 Se at 2.65", "In: 3 Se at 2.68, 3 Se at 2.89"], "tension_along_x_and_y_N_per_m": {"r²SCAN+rVV10": [1.01, 1.01], "r²SCAN": [0.98, 0.98], "PBEsol": [0.91, 0.91], "LDA": [0.96, 0.96]}, "polarisation_pC_per_m": {"r²SCAN+rVV10": -11.89, "r²SCAN": -11.71, "PBEsol": -10.77, "LDA": -11.06, "HSE06": -12.18}, "potential's_step_V": {"r²SCAN+rVV10": -1.343, "r²SCAN": -1.322, "PBEsol": -1.216, "LDA": -1.249, "HSE06": -1.375}, "gap_eV": {"r²SCAN+rVV10": 1.164, "r²SCAN": 1.151, "PBEsol": 0.764, "PBEsol with spin–orbit coupling": 0.757, "LDA": 0.722, "HSE06": 1.518}, "valence_and_conduction_edges_against_the_vacuum_above_eV": {"r²SCAN+rVV10": [-6.762, -5.598], "r²SCAN": [-6.762, -5.611], "PBEsol": [-6.39, -5.625], "PBEsol with spin–orbit coupling": [-6.369, -5.612], "LDA": [-6.547, -5.825], "HSE06": [-7.013, -5.495]}, "their_places": {"r²SCAN+rVV10": ["0.30 of the way from Γ to M", "Γ"], "PBEsol with spin–orbit coupling": ["0.35 of the way from Γ to M", "Γ"], "HSE06": ["0.33 of the way from Γ to M", "Γ"]}}, "other_forms'_energies_on_that_lattice_meV_per_cell": {"with sixfold metals and the middle anion centred (AbCaB)": {"r²SCAN+rVV10": 128.95, "r²SCAN": 193.68, "PBEsol": 110.72, "LDA": 82.17, "HSE06": 242.04}, "with sixfold metals and the middle anion off-centre": {"r²SCAN+rVV10": 35.25, "r²SCAN": 79.74, "PBEsol": 26.66, "LDA": 8.06}, "polar, but stacked as AbBaC": {"r²SCAN+rVV10": 5.86, "r²SCAN": 5.21, "PBEsol": 7.52, "LDA": 9.05}}, "reversal_with_the_lattice_held": {"barrier_meV_per_cell": {"r²SCAN+rVV10": 45.87, "r²SCAN": 79.74, "PBEsol": 50.74, "LDA": 47.13, "HSE06": 98.83}, "methods_agree_that_the_top_is_above_the_polar_form": "yes", "route": {"r²SCAN+rVV10": "By the form with sixfold metals and the middle anion off-centre, with a top on each side of that.", "r²SCAN": "By the form with sixfold metals and the middle anion off-centre, which is its top to within 0.5 meV.", "PBEsol": "By the form with sixfold metals and the middle anion off-centre, with a top on each side of that.", "LDA": "By the form with sixfold metals and the middle anion off-centre, with a top on each side of that."}, "r²SCAN+rVV10_path": {"note": "The second half is the first one's image.", "distance_over_all_atoms_A": [0.0, 0.27, 0.55, 0.83, 1.05, 1.31, 1.58, 1.9, 2.31, 2.56], "energy_meV_per_cell": [0.0, 3.9, 13.8, 26.5, 35.3, 43.6, 45.9, 42.0, 36.4, 36.8], "polar_shift_A": [0.42, 0.41, 0.4, 0.36, 0.33, 0.28, 0.23, 0.15, 0.06, 0.0], "potential's_step_V": [-1.34, -1.33, -1.3, -1.23, -1.15, -1.03, -0.87, -0.65, -0.32, 0.0], "bonds_at_the_top_A": ["In: 1 Se at 2.55, 1 Se at 2.62, 2 Se at 2.67", "In: 1 Se at 2.64, 2 Se at 2.70, 1 Se at 2.83, 1 Se at 2.84, 1 Se at 3.21"], "largest_force_left_at_the_top_eV_per_A": 0.017}}, "r²SCAN+rVV10_structure_relaxed_from_a_polar_start": {"cell_A": [[3.5259, -2.0357, 0.0], [3.5259, 2.0357, 0.0], [0.0, 0.0, 21.0]], "fractional_positions": {"Se": "0.0000 0.0000 0.3405; 0.3333 0.3333 0.5181; 0.0000 0.0000 0.6595", "In": "0.3333 0.3333 0.3986; 0.6667 0.6667 0.5979"}}, "run_times": ["r²SCAN+rVV10 relaxation in VASP, 5 runs (5 atoms): 114 to 220 s each on 8 vCPUs (AMD EPYC, Intel Xeon).", "r²SCAN+rVV10 single point and bands in VASP (5 atoms): 91 s on 16 vCPUs (AMD EPYC).", "r²SCAN+rVV10 relaxation in VASP, 6 runs (5 atoms): 457 to 1,102 s each on 16 vCPUs (AMD EPYC, Intel Xeon).", "r²SCAN+rVV10 elastic band in VASP (5 atoms): 1,843 s on 32 vCPUs (AMD EPYC).", "r²SCAN relaxation in VASP, 4 runs (5 atoms): 105 to 171 s each on 8 vCPUs (AMD EPYC, Intel Xeon).", "r²SCAN single point and bands in VASP (5 atoms): 82 s on 16 vCPUs (AMD EPYC).", "r²SCAN relaxation in VASP, 5 runs (5 atoms): 358 to 1,457 s each on 16 vCPUs (AMD EPYC, Intel Xeon).", "r²SCAN elastic band in VASP (5 atoms): 923 s on 32 vCPUs (AMD EPYC).", "PBEsol relaxation in VASP, 10 runs (5 atoms): 44 to 681 s each on 8 vCPUs (AMD EPYC, Intel Xeon).", "PBEsol single point and bands in VASP (5 atoms): 45 s on 8 vCPUs (Intel Xeon).", "PBEsol single point and bands with spin–orbit coupling in VASP (5 atoms): 186 s on 16 vCPUs (AMD EPYC).", "PBEsol elastic band in VASP (5 atoms): 1,417 s on 32 vCPUs (AMD EPYC).", "LDA relaxation in VASP, 10 runs (5 atoms): 47 to 517 s each on 8 vCPUs (AMD EPYC, Intel Xeon).", "LDA single point and bands in VASP (5 atoms): 62 s on 8 vCPUs (AMD EPYC).", "LDA elastic band in VASP (5 atoms): 488 s on 32 vCPUs (Intel Xeon).", "LDA single points in VASP, 3 runs (5 atoms): 31 to 35 s each on 8 vCPUs (Intel Xeon).", "LDA single points in VASP, 12 runs (5 atoms): 59 to 268 s each on 16 vCPUs (AMD EPYC, Intel Xeon).", "HSE06 single point in VASP, 5 runs (5 atoms): 190 to 432 s each on 32 vCPUs (AMD EPYC).", "r²SCAN+rVV10 single points with spin in VASP (5 atoms): 443 s on 16 vCPUs (Intel Xeon).", "r²SCAN+rVV10 single points with spin in VASP (5 atoms): 591 s on 8 vCPUs (Intel Xeon)."]}